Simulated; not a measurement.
{"formula": "NpCu4Al8", "space_group": "I4/mmm", "property": "plasma frequency and Fermi velocity", "method": {"name": "r²SCAN", "program": "The DFT code and BoltzTraP2 26.3.1", "known_error": "In our tests on 28 metals, its plasma frequencies missed the measured ones by 13% in the median and were mostly too high, most of all in the magnets Fe and FeSn, at 1.7 and 2.6 times the measured."}, "notes": ["BoltzTraP2 interpolated the bands from 3016 irreducible k-points. The sums over the Fermi surface are at 300 K, without spin–orbit coupling. The plasma frequency is Drude's, unscreened. All electrons are taken to have one mean free path λ, which isn't calculated. Correlations that make electrons heavier are left out.", "In reality an actinide's 5f bands are much changed by spin–orbit coupling and by correlation, which are left out, so these figures are only a rough guide wherever those bands reach the Fermi level.", "These are the figures of the magnetic order that is given, and can change much with that order.", "The remaining notes are on the crystal's structure and ground state.", "A partly filled 5f shell has several states in r²SCAN, and a calculation can end in one that is up to 0.1 eV per atom above the lowest, with another gap and another ranking of the magnetic orders. In our tests, r²SCAN's volumes for metals with moments on uranium, plutonium or americium ran from 6% too small to 15% too large.", "The ground state's moments on neptunium are the spins alone, without the orbital moments that spin–orbit coupling brings. The real moments on neptunium, and their order, may be quite different, and in many such metals they vanish.", "DFT can miss strong correlation in the 5f bands of neptunium, so the real states at the Fermi level may be quite different.", "r²SCAN can give a metal moments that are too large, or that the real one lacks, and can choose the wrong order."], "values": {"plasma_frequency_eV": 3.17, "rms_fermi_velocity_1e5_m_per_s": 5.05, "resistivity_times_mean_free_path_1e-16_ohm_m2": 26.5, "lowest_plasma_frequency_eV": 3.12, "highest_plasma_frequency_eV": 3.19, "resistivity_times_mean_free_path_along_best_axis_1e-16_ohm_m2": 26.1, "resistivity_times_mean_free_path_along_worst_axis_1e-16_ohm_m2": 27.3}, "structure": {"cell": {"a": 8.779, "c": 5.072}, "sites": [["Np", "2a", 0, 0, 0], ["Cu", "8f", 0.25, 0.25, 0.25], ["Al", "8i", 0.3477, 0, 0], ["Al", "8j", 0.2803, 0.5, 0]], "relaxed_in": "r²SCAN", "starting_structure": "a calculated one from the Materials Project"}, "ground_state": {"method": "r²SCAN", "program": "dft", "energy_above_hull_meV_per_atom": 0, "magnetic_order": "antiferromagnetic"}, "notes_on_the_results": {"notes": ["The plasma frequency is 3.19 eV in the ab plane and 3.12 along c, with a root mean square of 3.17.", "The resistivity times λ is 26.1 × 10⁻¹⁶ Ω m² in the ab plane and 27.3 along c, with a harmonic mean of 26.5."]}, "run_times": {"this_property": ["r²SCAN single point with band energies, 21 runs (26 atoms, 240 k-points, spin-polarised): from 88 s (bands at 55 k-points) to 3.9 min (bands at 335 k-points) on 16 vCPUs, summing to 52 min.", "BoltzTraP2, band interpolation and Boltzmann transport, 5 runs (26 atoms): from 3 s (16 bands, 55 irreducible k-points) to 40 s (18 bands, 3,016 irreducible k-points) on 4 vCPUs (AMD EPYC), summing to 63 s.", "Together these used 14 vCPU-hours."]}}